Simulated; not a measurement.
{"formula": "KBiHgF6", "space_group": "P-31c", "property": "orbital make-up of the electronic states", "method": {"name": "r²SCAN, with Löwdin's projections of the states", "program": "our DFT code", "known_error": "In our tests on 61 crystals, our DFT code and VASP agreed within 0.05 eV on a centre and 1 point on a share nine times in ten, but another choice of orbitals often changes a share by 10 to 60% of itself, and typically moves a centre by 0.1 eV, or by 0.3 for an early metal's d and 0.7 for a metal's p."}, "notes": ["Our DFT code projects the states on free atoms' orbitals, made orthogonal by Löwdin's method, and our own script averages over energy, so counts and shares are approximate.", "A shell's centre is the mean energy of the middle 80% of its filled states, over all its element's atoms, and its marks are the means around their 10% and 90% points. Its count includes its share of the bonds, so a formally empty shell has one too.", "What a shell has below the lowest energy that is counted, as in the 2s bands of N, O and F, is left out, so its count can be short.", "Energies are from the valence-band top, and states are counted down to −12 eV, or −17 for K 3p, Bi 6s and Hg 5d. A shell may have gaps between its marks, so its centre is a mean and needn't be a level. Weight in a distant band can pull a mark far out, and the centre too.", "The shares of the highest filled and the lowest empty state are means over any states that are degenerate with them. Those within 0.3 eV can differ, since a flatter band nearby can outweigh that state.", "These states are calculated without spin–orbit coupling, which would split Bi 6p and Hg 5d."], "caution": "Some of these results are doubtful; see the notes after them.", "values": {"filled_shells": {"K 3p": {"electrons_per_atom": 6.0, "centre_eV": -10.38, "lower_mark_eV": -10.4, "upper_mark_eV": -10.3}, "Bi 6s": {"electrons_per_atom": 1.9, "centre_eV": -7.06, "lower_mark_eV": -8.8, "upper_mark_eV": -0.1}, "Bi 6p": {"electrons_per_atom": 0.9, "centre_eV": -3.72, "lower_mark_eV": -4.9, "upper_mark_eV": -2.6}, "Hg 5d": {"electrons_per_atom": 9.9, "centre_eV": -4.07, "lower_mark_eV": -5.1, "upper_mark_eV": -1.2}, "F 2p": {"electrons_per_atom": 5.7, "centre_eV": -2.54, "lower_mark_eV": -4.4, "upper_mark_eV": -1.1}}, "shares_within_0.3_eV_of_the_valence_band_top_percent": {"F 2p": 72, "Bi 6s": 23, "Hg 5d": 3, "the rest": 3}, "shares_within_0.3_eV_of_the_conduction_band_bottom_percent": {"F 2p": 24, "Bi 6p": 7, "Bi 6s": 1, "the rest": 68}, "shares_of_the_highest_filled_state_percent": {"F 2p": 72, "Bi 6s": 23, "Hg 5d": 3, "the rest": 1}, "shares_of_the_lowest_empty_state_percent": {"F 2p": 23, "Bi 6s": 3, "Bi 6p": 3, "the rest": 70}}, "structure": {"cell": {"a": 6.255, "c": 10.139}, "sites": [["K", "2b", 0, 0, 0], ["Bi", "2c", "1/3", "2/3", 0.25], ["Hg", "2d", "2/3", "1/3", 0.25], ["F", "12i", 0.0057, 0.3666, 0.1385]], "relaxed_in": "r²SCAN", "starting_structure": "a calculated one from the Alexandria database"}, "ground_state": {"method": "r²SCAN", "program": "our DFT code", "energy_above_hull_meV_per_atom": 91, "magnetic_order": "none"}, "notes_on_the_results": {"notes": ["The highest energy at which K 3p holds most of the states is −10.34 eV, and the next band begins 1.55 eV above that.", "The rest of the states lies in shells that aren't named, such as most elements' outer s, or in no orbital, as between the atoms. At the conduction-band bottom it is so large that the named shells are a poor description. Most metals' empty p shells aren't projected on, so their neighbours' counts and shares take in part of that weight.", "The remaining notes are on the crystal's structure and ground state.", "Spin–orbit coupling narrows the gap in r²SCAN little, if at all. In our tests on such compounds of Pb, Bi or Po, that gap was typically 20 to 30% narrower than HSE06's, which may itself be too wide."]}, "run_times": {"this_property": ["Our DFT code, r²SCAN single point with density of states (18 atoms, 75 k-points, 600-point k-mesh for the density of states): 9 s on 16 vCPUs (AMD EPYC)."]}}